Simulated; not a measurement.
{"formula": "RbF", "space_group": "Fm-3m", "property": "relaxed structure and ground state", "method": {"name": "PBEsol", "program": "VASP 6.6.1", "in_general": "The crystal is relaxed with density functional theory in VASP, a plane-wave PAW code, using PBEsol, a GGA functional, with spin. DFT starts from a learned potential's guess (PET-MAD or PET-OMat) where that lies near the starting structure, and from the starting structure too where the guess goes far. A few collinear magnetic orders are tried wherever a moment survives, and the relaxation keeps the starting symmetry unless such an order lowers it. All this is at 0 K, for perfectly ordered crystals, without zero-point energy, spin–orbit coupling, a Hubbard U or long-range dispersion forces. VASP gives the energies, forces and stresses, and our own optimiser moves the atoms and the cell, with the stress corrected for the finite cutoff."}, "structure": {"cell": {"a": 5.611}, "sites": [["Rb", "4a", 0, 0, 0], ["F", "4b", 0.5, 0.5, 0.5]], "relaxed_in": "PBEsol", "starting_structure": "a measured one from the Crystallography Open Database", "before_relaxation": {"space_group": "Fm-3m", "cell": {"a": 5.64}, "sites": [["Rb", "4a", 0, 0, 0], ["F", "4b", 0.5, 0.5, 0.5]]}}, "values": {"volume_Å3_per_atom": 22.09, "density_g_per_cm3": 3.93, "formation_energy_eV_per_atom": -2.661, "band_gap_eV": 5.62, "least_direct_gap_eV": 5.73, "magnetic_order": "none"}, "measured": ["Measured at an unlisted temperature: a = 5.640 Å (Wyckoff, Crystal Structures, volume 1, 1963; COD 9008708). The relaxed volume is 1.5% smaller."], "notes_on_the_results": {"notes": ["Relaxed RbF: space group Fm-3m, 2 atoms in the primitive cell, 22.09 Å³ per atom, 3.93 g/cm³", "Neighbours: Rb has 6 F at 2.81 Å [RbF₆ octahedron]. F has 6 Rb at 2.81 Å. The shortest Rb–Rb distance is 3.97 Å.", "Formation energy: −2.661 eV per atom, from bcc Rb (space group Im-3m) and F₂ molecules.", "Magnetism: no moments survive from a start with parallel spins.", "Band gap (PBEsol): 5.62 eV, indirect, from X to Γ. The least direct gap is 5.73 eV, at Γ."]}, "run_times": {"this_calculation": ["VASP, PBEsol single point, 2 runs (2 atoms): 8 s (432 k-points) and 9 s (5×5×5 k-mesh, spin-polarised, light settings) on 16 vCPUs (AMD EPYC).", "The learned potential PET-OMat, finite-difference Hessian to precondition DFT's relaxation (2 atoms): 8 s on 4 vCPUs (AMD EPYC).", "VASP, PBEsol relaxation (2 atoms, 5×5×5 k-mesh, 3 steps): 14 s on 16 vCPUs (AMD EPYC).", "VASP, PBEsol single point with band energies (2 atoms, 6×6×6 k-mesh, bands at 80 k-points): 14 s on 16 vCPUs (AMD EPYC).", "Together these used 13 vCPU-minutes."]}}